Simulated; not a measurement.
{"title": "On LaF₃(0001), BF₂Cl hands one Cl to one La atom, and leaves with one of the surface's halogen atoms", "sort": "barrier of a ligand exchange", "process": "A model of a step in thermal atomic layer etching. Materials and reagents are varied systematically, so this pair needn't be a known or workable etch.", "equation": "F* + BF₂Cl → Cl* + BF₃", "notation": "A star marks what is bound to the surface. Each gas is the one written molecule, though some would condense or form dimers, as those of Al and Ga do strongly.", "surface": "LaF₃(0001). The reacting atom is one of the top La atoms, chosen for its low coordination. It starts with 9 F as neighbours, of which no F is terminal. Only paths that hand the ligand to that atom were searched.", "series": [{"series": "On fluorides and fluorinated surfaces, BF₂Cl hands one Cl to a metal atom, and leaves with one of the surface's halogen atoms", "what_changes": "the surface", "here": "LaF₃(0001)"}, {"series": "On LaF₃(0001), a reagent hands one Cl to one La atom, and leaves with one of the surface's halogen atoms", "what_changes": "the reagent", "here": "BF₂Cl"}, {"series": "On LaF₃(0001), a compound of B hands one Cl to one La atom, and leaves with one of the surface's halogen atoms", "what_changes": "the ligands that stay", "here": "BF₂Cl"}], "method": {"slab": "The slab was cut from the crystal, at r²SCAN+rVV10's lattice, as a stoichiometric and nonpolar one whose ending the learned potential PET-MAD chose. Both its sides were relaxed in r²SCAN+rVV10 before its lowest atoms were held. For this record DFT relaxed all but the 24 held atoms of the slab's 108 (La₂₇F₈₁), in a periodic cell of 12.39 by 12.39 Å at 60° (1.33 nm²) that is 25 Å high.", "dft": "Plane-wave PAW DFT, with a cutoff of 570 eV (around which the plane waves fade out), the Γ point alone, Gaussian smearing of 0.02 eV and a dipole correction. Each gas is one molecule in a box, at the same cutoff. Structures were converged on r²SCAN+rVV10's own forces, to 0.03 eV/Å unless a doubt says otherwise, by our optimiser, in which a learned potential only chooses the next point. Each energy is then a single point with a search for lower electronic states, magnetic ones included. The values in HSE06-D3(BJ), rev-vdW-DF2, RPBE and ωB97M-V are such single points on r²SCAN+rVV10's structures, and not those methods' own minima or saddles. RPBE has no dispersion term, so can put a state that dispersion binds, as it does a large adsorbed molecule, far too high.", "search": "Paths were searched with the potential PET-MAD (PET-MAD-S 1.6, learned from r²SCAN without spin), with D3(BJ) added. From 16 choices of reacting atoms it relaxed 304 poses with the bonds half made, tried to climb from 51 of them to saddles, and drove the bonds from 30 other starts, and found 65 paths, repeats included. The choices were of these sorts: B goes to a bridging F of the same La atom; B goes to a bridging F that isn't bonded to that La atom. 4 of the lowest paths were then tried in the DFT run that was kept. The record gives one that runs downhill from the gas if there is one, and otherwise the lowest, preferring those without side reactions. Each saddle has a negative curvature in DFT, and was followed down on both sides. A lower path, or another reaction altogether, may exist. Where a path's products lie above its saddle, it was ranked mostly by their energy in the potential. The chosen path began with the reagent's centre already on the anion, so DFT also sought the way there, by drawing that bond apart. The potential also searched for deeper bound states, from about 30 starts in which the ligand had already passed.", "zero_point_terms": "They are harmonic, from the vibrations of 8 atoms at and around the reacting bonds, with all the others held.", "warnings": "The optimiser's points go through the program's interface for dynamics, which can warn of a trajectory's energy whenever the search jumps to an unrelated structure. A real change of electronic state at a given structure shows against its single point, and is then listed as a doubt."}, "known_errors": ["This sort missed our check against the temperatures at which chlorosilanes begin to exchange Cl for F on fluoride powders, which tests only an order. Over 14 cases, the path's highest point over the free reagent in r²SCAN+rVV10 put 16 of 22 like pairs (73%) in the measured order, where the mark was 75% and chance gives 50%. No other reagent or sort of surface was tested. Si(CH₃)₄, which doesn't react, lay above SiCl₄ on 5 of the 5 fluorides that have both values, where the mark was 5 of 6. No single step's measured barrier was found.", "A search with twice the effort and another seed led DFT to a highest saddle or a product over 0.1 eV lower in 8 of 28 repeated cases (by up to 1.19 eV), and to another sort of outcome in 3. On bare oxides alone, it found a lower one in 4 of 7. A finer k-mesh changed 14 cases' energies by 0.003 eV on average (0.4% of their mean size), and by at most 0.01.", "Molecules and crystals passed our check of the changes between like cases, against measured or tabulated enthalpies, which include the vibrations that these energies lack. r²SCAN+rVV10's mean errors, with their shares of the enthalpies' mean size, were 0.17 eV (5%) for 19 sublimations of halides, 0.10 eV (9%) for 13 gaseous dimers and adducts, 0.31 eV (33%) for 9 gas reactions that each exchange two to four F for Cl (half of it from InF₃ alone) and 0.33 eV (35%) for 4 reactions that form gaseous acetylacetonates. In the first two groups its values mostly lie above the enthalpies. On r²SCAN+rVV10's structures the four shares were 4, 8, 50 and 52% in HSE06-D3(BJ); 11, 10, 39 and 46% in rev-vdW-DF2; 43, 42, 41 and 53% in RPBE; 4, 5, 35 and 24% in ωB97M-V.", "Energies are electronic ones, extrapolated to no smearing, with no zero-point, thermal or entropy terms and no spin–orbit coupling. They hold for this slab and coverage, and the slab's size wasn't varied for this case."], "doubts": ["Some of these results are doubtful; see the notes after them."], "reacting_bonds": {"site_and_mechanism": "B goes to a bridging F that isn't bonded to that La atom", "bonds_to_form": ["Cl112–La27", "B109–F97"], "bonds_to_break": ["B109–Cl112"]}, "outcome": "One saddle was found on the path. This path's largest rise is from the adsorbed complex to the products apart. Off this path, a larger rise is the leaving molecule's desorption (with any later settling of the surface), after the exchange, from the most strongly bound state that a separate search found.", "values": [{"quantity": "barrier", "definition": "The energy of the saddle less that of the adsorbed complex. The path itself starts 0.20 eV above the latter, and no barrier between those two was calculated.", "eV": {"r²SCAN+rVV10": 0.33, "HSE06-D3(BJ)": 0.28, "rev-vdW-DF2": 0.29, "RPBE": 0.14, "ωB97M-V": 0.29}, "agreement": "The slab's 4 methods with dispersion span 0.05 eV, or 15% of r²SCAN+rVV10's value.", "zero_point_term_to_add_eV": {"r²SCAN+rVV10": 0.0}}, {"quantity": "saddle's energy from the gas", "definition": "The energy of the saddle less that of the reactants apart. It's negative where the saddle lies below the gas's level.", "eV": {"r²SCAN+rVV10": -1.05, "HSE06-D3(BJ)": -1.07, "rev-vdW-DF2": -0.82, "RPBE": -0.18, "ωB97M-V": -1.08}, "agreement": "The slab's 4 methods with dispersion agree on the sign, and span 0.26 eV, or 25% of r²SCAN+rVV10's value. RPBE, without dispersion, has the same sign as r²SCAN+rVV10.", "zero_point_term_to_add_eV": {"r²SCAN+rVV10": 0.04}}, {"quantity": "reverse barrier", "definition": "The energy of the saddle less that of the path's end.", "eV": {"r²SCAN+rVV10": 0.22, "HSE06-D3(BJ)": 0.21, "rev-vdW-DF2": 0.21, "RPBE": 0.2, "ωB97M-V": 0.23}, "agreement": "The slab's 4 methods with dispersion span 0.02 eV, or 9% of r²SCAN+rVV10's value.", "zero_point_term_to_add_eV": {"r²SCAN+rVV10": -0.01}}, {"quantity": "largest rise", "definition": "Each method's own largest rise from one state to a later one, between the reactants and the products, among the path's states that it calculated. In r²SCAN+rVV10 it's from the adsorbed complex to the products apart.", "eV": {"r²SCAN+rVV10": 0.59, "HSE06-D3(BJ)": 0.45, "rev-vdW-DF2": 0.41, "RPBE": 0.14, "ωB97M-V": 0.51}, "agreement": "The slab's 4 methods with dispersion span 0.18 eV, or 31% of r²SCAN+rVV10's value.", "zero_point_term_to_add_eV": {"r²SCAN+rVV10": -0.01}}, {"quantity": "adsorption energy", "definition": "The energy of the adsorbed complex less that of the reactants apart. It's negative where the gas binds. That state is a chemically bound adduct, with B109–F98 formed. Only places near the reacting sites were searched.", "eV": {"r²SCAN+rVV10": -1.38, "HSE06-D3(BJ)": -1.35, "rev-vdW-DF2": -1.11, "RPBE": -0.32, "ωB97M-V": -1.37}, "agreement": "The slab's 4 methods with dispersion agree on the sign, and span 0.27 eV, or 20% of r²SCAN+rVV10's value. RPBE, without dispersion, has the same sign as r²SCAN+rVV10.", "zero_point_term_to_add_eV": {"r²SCAN+rVV10": 0.04}}, {"quantity": "reaction energy", "definition": "The energy of the products apart less that of the reactants apart. It's negative where the step releases energy. The surface after was relaxed from this path's end, and may not be in its lowest form.", "eV": {"r²SCAN+rVV10": -0.8, "HSE06-D3(BJ)": -0.9, "rev-vdW-DF2": -0.7, "RPBE": -0.49, "ωB97M-V": -0.86}, "agreement": "The slab's 4 methods with dispersion agree on the sign, and span 0.20 eV, or 25% of r²SCAN+rVV10's value. RPBE, without dispersion, has the same sign as r²SCAN+rVV10.", "zero_point_term_to_add_eV": {"r²SCAN+rVV10": 0.03}}, {"quantity": "reaction energy before anything leaves", "definition": "The energy of the path's end less that of the reactants apart.", "eV": {"r²SCAN+rVV10": -1.27, "HSE06-D3(BJ)": -1.28, "rev-vdW-DF2": -1.03, "RPBE": -0.38, "ωB97M-V": -1.31}, "agreement": "The slab's 4 methods with dispersion agree on the sign, and span 0.28 eV, or 22% of r²SCAN+rVV10's value. RPBE, without dispersion, has the same sign as r²SCAN+rVV10.", "zero_point_term_to_add_eV": {"r²SCAN+rVV10": 0.05}}, {"quantity": "desorption energy of what leaves", "definition": "The energy of the products apart less that of the path's end. It includes the surface's relaxation afterwards, and no barrier to it was searched for.", "eV": {"r²SCAN+rVV10": 0.48, "HSE06-D3(BJ)": 0.38, "rev-vdW-DF2": 0.33, "RPBE": -0.11, "ωB97M-V": 0.45}, "agreement": "The slab's 4 methods with dispersion agree on the sign, and span 0.15 eV, or 31% of r²SCAN+rVV10's value. RPBE, without dispersion, has the opposite sign to r²SCAN+rVV10.", "zero_point_term_to_add_eV": {"r²SCAN+rVV10": -0.02}}, {"quantity": "energy of the deepest bound state that a separate search found", "definition": "From the reactants apart. The potential proposed it, and DFT relaxed it. The way into it wasn't calculated. In it the exchange is done, and the molecule that is to leave is still adsorbed. It has the bonds La5–Cl112 3.07, La7–F111 2.60, La16–F110 2.58, La22–Cl112 2.91, La27–Cl112 3.09, F92–B109 1.48, F97–B109 1.33, B109–F110 1.41 and B109–F111 1.41 Å.", "eV": {"r²SCAN+rVV10": -2.16, "HSE06-D3(BJ)": -2.15, "rev-vdW-DF2": -1.77, "RPBE": -0.87, "ωB97M-V": -2.19}, "agreement": "The slab's 4 methods with dispersion agree on the sign, and span 0.42 eV, or 19% of r²SCAN+rVV10's value. RPBE, without dispersion, has the same sign as r²SCAN+rVV10."}, {"quantity": "rise from that state", "definition": "The energy of the leaving gas and the surface after the step, less that state's. It is the leaving molecule's desorption (with any later settling of the surface), after the exchange, from the most strongly bound state that a separate search found. It matters only if the molecule reaches that state. The other values count from the path's own states.", "eV": {"r²SCAN+rVV10": 1.36, "HSE06-D3(BJ)": 1.25, "rev-vdW-DF2": 1.07, "RPBE": 0.38, "ωB97M-V": 1.33}, "agreement": "The slab's 4 methods with dispersion span 0.29 eV, or 21% of r²SCAN+rVV10's value."}], "rate_constants": {"about": "log₁₀ of rates in s⁻¹ over one saddle at one site, by harmonic transition-state theory. Each takes its method's energies, and r²SCAN+rVV10's quantum vibrations of the atoms that the zero-point terms cover, with those under 50 cm⁻¹ raised to that. The spread is that of the methods with dispersion. It isn't the whole error, since tunnelling, other paths, anharmonic motion and the other atoms' entropy are left out. None is given where a barrier is too low for the theory, or from a molecule that the method binds by under 3kT. They haven't been checked against measurements, and aren't rates of growth or etching.", "tables": [{"of": "From the adsorbed complex over the saddle. The molecule can desorb instead, so this doesn't rank gases by how readily they react. The products lie above this saddle, so the whole step can be far slower.", "rates": [{"celsius": 150, "log10_per_second": {"r²SCAN+rVV10": 9.3, "HSE06-D3(BJ)": 9.9, "rev-vdW-DF2": 9.8, "RPBE": 11.6, "ωB97M-V": 9.8}, "spread_in_decades": 0.6}, {"celsius": 250, "log10_per_second": {"r²SCAN+rVV10": 10.1, "HSE06-D3(BJ)": 10.6, "rev-vdW-DF2": 10.5, "RPBE": 11.9, "ωB97M-V": 10.5}, "spread_in_decades": 0.5}, {"celsius": 350, "log10_per_second": {"r²SCAN+rVV10": 10.6, "HSE06-D3(BJ)": 11.0, "rev-vdW-DF2": 11.0, "RPBE": 12.2, "ωB97M-V": 11.0}, "spread_in_decades": 0.4}]}, {"of": "Backwards from the path's end over the saddle. The molecule can desorb instead, so this doesn't rank gases by how readily they react.", "rates": [{"celsius": 150, "log10_per_second": {"r²SCAN+rVV10": 9.3, "HSE06-D3(BJ)": 9.5, "rev-vdW-DF2": 9.5, "RPBE": null, "ωB97M-V": 9.2}, "spread_in_decades": 0.3}, {"celsius": 250, "log10_per_second": {"r²SCAN+rVV10": 9.8, "HSE06-D3(BJ)": 9.9, "rev-vdW-DF2": 9.9, "RPBE": null, "ωB97M-V": 9.7}, "spread_in_decades": 0.2}, {"celsius": 350, "log10_per_second": {"r²SCAN+rVV10": 10.1, "HSE06-D3(BJ)": 10.2, "rev-vdW-DF2": 10.2, "RPBE": null, "ωB97M-V": 10.0}, "spread_in_decades": 0.2}]}]}, "notes": ["The potential also found a route to the products apart with no saddle, whose top it puts at -0.8 eV, so the gas may be able to leave without crossing this one.", "The bond B109–F97 is already made at the path's start, so the reagent is chemically bound there. Any barrier on the way into that adduct is unknown.", "The first search's path had its top at -0.97 eV from the reactants apart in r²SCAN+rVV10, and a saddle at which none of the step's bonds was clearly changing. So the search was repeated from another seed. This record gives the second path. The first's reaction energy is -0.80 eV."], "states": {"about": "All of these are r²SCAN+rVV10's, unless a key names another method. An atom's number is its place in the cell, and a bonded neighbour is any atom within about 1.3 times the sum of the covalent radii, which at a saddle can be a mere contact. Energies count from the surface before the step, with any arriving gas far away. An imaginary wavenumber is from DFT's curvature along a direction that the optimiser's model gave, so its size is a lower limit. Stiff vibrations are the harmonic ones above 1300 cm⁻¹, of the atoms around the reacting bonds alone. A slab's gap and edges are those of the whole thin slab at its k-points, surface states and underside included, so they aren't the material's own. Where a molecule has no bound empty level, its LUMO is a state of its box. The dipole is the whole cell's, and is positive where its positive end is on top.", "in_order": [{"state": "the surface before the step", "is": "a minimum", "bonded_neighbours_Å": {"La27": "9 F at 2.37 to 2.97", "F97": "La22 2.37, La5 2.42"}, "bader_charges_e": {"La27": 2.39, "F97": -0.79}, "gap_eV": {"r²SCAN+rVV10": 6.93, "HSE06-D3(BJ)": 9.03}, "band_edges_from_the_vacuum_eV": {"r²SCAN+rVV10": {"highest_filled": -8.97, "lowest_empty": -2.04}, "HSE06-D3(BJ)": {"highest_filled": -10.03, "lowest_empty": -1.0}}, "dipole_e_Å": 0.01}, {"state": "the arriving gas", "is": "a molecule of BClF₂", "lengths_Å": {"B109–Cl112": 1.74}, "stiff_vibrations_per_cm": [1434], "bonded_neighbours_Å": {"B109": "F111 1.31, F110 1.31, Cl112 1.74", "Cl112": "B109 1.74"}, "bader_charges_e": {"B109": 2.4, "Cl112": -0.72}, "homo_lumo_gap_eV": {"r²SCAN+rVV10": 7.86, "HSE06-D3(BJ)": 8.82}}, {"state": "the adsorbed complex", "is": "a minimum off the path, the lowest that was found with the gas whole, which may lie at another site", "energy_eV": -1.38, "lengths_Å": {"B109–Cl112": 1.88, "B109–F98": 1.47, "F110–La19": 2.58}, "bonded_neighbours_Å": {"La19": "10 F at 2.39 to 3.06", "F98": "B109 1.47, La7 2.59, La27 2.68", "B109": "F111 1.34, F110 1.40, F98 1.47, Cl112 1.88", "F110": "B109 1.40, La19 2.58", "Cl112": "B109 1.88, La27 3.08"}, "bader_charges_e": {"La19": 2.4, "F98": -0.86, "B109": 2.43, "F110": -0.85, "Cl112": -0.71, "sum over the atoms from the gas": 0.02}, "gap_eV": {"r²SCAN+rVV10": 5.76, "HSE06-D3(BJ)": 7.59}, "dipole_e_Å": -0.44, "other_bonds_since_the_reactants": "La19–F110 and F98–B109 formed"}, {"state": "the path's start", "is": "a minimum", "energy_eV": -1.18, "lengths_Å": {"Cl112–La27": 3.07, "B109–F97": 1.41, "B109–Cl112": 1.95}, "other_bonds_since_the_reactants": "La3–F94, La5–F110, La14–F96, La15–F99 and La22–Cl112 formed, and La5–F97 and La22–F96 parted"}, {"state": "the saddle", "is": "a saddle", "energy_eV": -1.05, "lengths_Å": {"Cl112–La27": 3.1, "B109–F97": 1.33, "B109–Cl112": 2.29}, "angles_deg": {"B109–Cl112–La27": 129, "Cl112–B109–F97": 99}, "imaginary_wavenumber_per_cm": 26, "stiff_vibrations_per_cm": [1403], "bonded_neighbours_Å": {"La27": "8 F at 2.38 to 2.60, Cl112 3.10", "F97": "B109 1.33", "B109": "F111 1.32, F97 1.33, F110 1.37, Cl112 2.29", "Cl112": "B109 2.29, La22 2.95, La27 3.10"}, "bader_charges_e": {"La27": 2.38, "F97": -0.86, "B109": 2.47, "Cl112": -0.71}, "gap_eV": {"r²SCAN+rVV10": 6.08, "HSE06-D3(BJ)": 7.96}, "dipole_e_Å": -0.32, "other_bonds_since_the_reactants": "La3–F94, La5–F110, La14–F96, La15–F99 and La22–Cl112 formed, and La5–F97, La22–F96 and La22–F97 parted"}, {"state": "the path's end", "is": "a minimum", "energy_eV": -1.27, "lengths_Å": {"Cl112–La27": 3.11, "B109–F97": 1.31, "B109–Cl112": 2.77}, "stiff_vibrations_per_cm": [1373, 1479], "bonded_neighbours_Å": {"La27": "8 F at 2.40 to 2.67, Cl112 3.11", "F97": "B109 1.31", "B109": "F97 1.31, F111 1.31, F110 1.34", "Cl112": "La22 2.95, La27 3.11, La5 3.15"}, "bader_charges_e": {"La27": 2.38, "F97": -0.84, "B109": 2.51, "Cl112": -0.74}, "gap_eV": {"r²SCAN+rVV10": 6.15, "HSE06-D3(BJ)": 7.93}, "dipole_e_Å": -0.15, "other_bonds_since_the_reactants": "La5–F110, La5–Cl112 and La22–Cl112 formed, and La5–F97 and La22–F97 parted"}, {"state": "the surface after the step", "is": "a minimum", "lengths_Å": {"Cl112–La27": 3.11}, "bonded_neighbours_Å": {"La27": "8 F at 2.40 to 2.66, Cl112 3.11", "Cl112": "La22 2.92, La5 3.07, La27 3.11"}, "bader_charges_e": {"La27": 2.38, "Cl112": -0.75}, "gap_eV": {"r²SCAN+rVV10": 5.93, "HSE06-D3(BJ)": 7.7}, "band_edges_from_the_vacuum_eV": {"r²SCAN+rVV10": {"highest_filled": -8.2, "lowest_empty": -2.28}, "HSE06-D3(BJ)": {"highest_filled": -8.85, "lowest_empty": -1.16}}, "dipole_e_Å": -0.13, "other_bonds_since_the_reactants": "La5–Cl112 and La22–Cl112 formed"}, {"state": "the leaving gas", "is": "a molecule of BF₃", "lengths_Å": {"B109–F97": 1.31}, "stiff_vibrations_per_cm": [1461, 1462], "bonded_neighbours_Å": {"F97": "B109 1.31", "B109": "F97 1.31, F111 1.31, F110 1.31"}, "bader_charges_e": {"F97": -0.84, "B109": 2.51}, "homo_lumo_gap_eV": {"r²SCAN+rVV10": 10.2, "HSE06-D3(BJ)": 11.23}}]}, "structures": {"about": "Positions in Å of the reacting groups and the atoms that hold them, with the vacuum along +z. The minima and saddles are r²SCAN+rVV10's. The slab is periodic in its plane, so two bonded atoms may be printed a cell apart.", "the path's start": "La5 2.08 6.18 14.49; La22 6.31 5.88 14.46; La27 3.99 2.34 14.51; F97 5.31 6.48 16.76; B109 4.41 5.60 17.38; F110 3.16 5.68 16.74; F111 4.33 5.75 18.70; Cl112 5.11 3.83 16.95", "the saddle": "La5 2.07 6.13 14.48; La22 6.35 5.94 14.45; La27 4.01 2.38 14.49; F97 4.24 7.08 17.57; B109 3.56 5.96 17.78; F110 2.40 5.81 17.07; F111 3.58 5.40 18.98; Cl112 4.86 4.53 16.56", "the path's end": "La5 2.10 6.00 14.47; La22 6.32 6.06 14.48; La27 4.04 2.36 14.50; F97 2.74 5.35 19.03; B109 2.15 4.81 17.99; F110 1.53 5.61 17.12; F111 1.98 3.52 17.91; Cl112 4.37 4.86 16.33", "the deeper bound state": "La5 2.08 5.91 14.48; La7 6.27 -1.06 14.48; La16 4.05 -4.83 14.50; La22 6.30 6.05 14.49; La27 4.05 2.34 14.54; F75 4.28 2.10 12.12; F83 3.73 4.45 13.28; F84 1.86 1.38 13.28; F85 4.22 0.01 13.85; F86 1.94 3.52 15.05; F87 6.19 3.59 14.12; F92 4.07 -1.58 15.99; F97 4.24 -1.98 18.27; F98 5.95 1.23 15.55; F99 2.55 0.86 15.72; B109 4.72 -2.34 17.08; F110 4.51 -3.69 16.76; F111 6.08 -2.02 16.89; Cl112 4.33 4.88 16.28"}, "notes_on_the_results": {"doubts": ["At the path's start F96 has already moved 1.0 Å, and bonded to a new metal atom. That move's saddle wasn't sought, and may be the higher one.", "The scan of the way into the adduct rose to about the highest given state's energy or above, and the way in from beyond its end wasn't calculated. So a higher saddle further out isn't ruled out."]}, "run_times": ["search for a molecule's low forms with the learned potential OrbMol-v2, 2 runs (4 atoms): 12 to 14 s each on 8 vCPUs (AMD EPYC).", "search for the step's paths with the learned potential PET-MAD and D3(BJ), 2 runs (112 atoms): 3,689 to 6,698 s each on 16 vCPUs (AMD EPYC, Intel Xeon).", "r²SCAN+rVV10 relaxation, with the learned potential PET-MAD choosing the steps, 16 runs (108 to 112 atoms): 36 to 137 s each on 16 vCPUs (AMD EPYC, AMD EPYC 9755, Intel Xeon, Intel Xeon 6975P-C).", "r²SCAN+rVV10 single point, with a search for lower electronic states, 22 runs (108 to 112 atoms): 62 to 191 s each on 16 vCPUs (AMD EPYC, AMD EPYC 9755, Intel Xeon, Intel Xeon 6975P-C, Intel Xeon Platinum 8488C).", "r²SCAN+rVV10 relaxation of a molecule in the DFT code, with the learned potential PET-MAD choosing the steps, 4 runs (4 atoms): 21 to 47 s each on 8 vCPUs (AMD EPYC 9755, Intel Xeon).", "r²SCAN+rVV10 single point of a molecule in the DFT code, with a search for lower electronic states, 6 runs (4 atoms): 18 to 51 s each on 8 vCPUs (AMD EPYC, AMD EPYC 9755, Intel Xeon).", "r²SCAN+rVV10 search for saddles and their ends in the DFT code, with the learned potential PET-MAD choosing the steps, 4 runs (112 atoms): 598 to 3,584 s each on 16 vCPUs (AMD EPYC, Intel Xeon, Intel Xeon 6975P-C).", "rev-vdW-DF2 single point of a molecule in the DFT code, with a search for lower electronic states, 5 runs (4 atoms): 14 to 47 s each on 8 vCPUs (AMD EPYC, AMD EPYC 9755, Intel Xeon).", "RPBE single point of a molecule in the DFT code, with a search for lower electronic states, 5 runs (4 atoms): 9 to 30 s each on 8 vCPUs (AMD EPYC, AMD EPYC 9755, Intel Xeon, Intel Xeon 6975P-C).", "HSE06-D3(BJ) single point of a molecule in the DFT code, with a search for lower electronic states, 5 runs (4 atoms): 19 to 87 s each on 8 vCPUs (AMD EPYC, AMD EPYC 9755, Intel Xeon).", "ωB97M-V single point of a molecule in the DFT code, with a search for lower electronic states, 5 runs (4 atoms): 56 to 199 s each on 8 vCPUs (AMD EPYC, AMD EPYC 9755, Intel Xeon).", "rev-vdW-DF2 single point, with a search for lower electronic states, 4 runs (108 to 112 atoms): 46 to 99 s each on 16 vCPUs (AMD EPYC, Intel Xeon, Intel Xeon 6975P-C).", "RPBE single point, with a search for lower electronic states, 4 runs (108 to 112 atoms): 44 to 124 s each on 16 vCPUs (AMD EPYC, Intel Xeon).", "HSE06-D3(BJ) single point, with a search for lower electronic states, 2 runs (108 atoms): 12 to 19 s each on one H200.", "ωB97M-V single point, with a search for lower electronic states, 3 runs (108 atoms): 23 to 39 s each on one H200.", "rev-vdW-DF2 single points on 4 structures in the DFT code, with a search for lower electronic states, 2 runs (112 atoms): 450 to 494 s each on 16 vCPUs (Intel Xeon, Intel Xeon Platinum 8488C).", "RPBE single points on 4 structures in the DFT code, with a search for lower electronic states, 2 runs (112 atoms): 149 to 263 s each on 16 vCPUs (AMD EPYC).", "HSE06-D3(BJ) single points on 4 structures in the DFT code, with a search for lower electronic states, 2 runs (112 atoms): 70 to 74 s each on one H100.", "ωB97M-V single points on 4 structures in the DFT code, with a search for lower electronic states, 2 runs (112 atoms): 134 to 150 s each on one H100.", "r²SCAN+rVV10 force constants by finite differences in the DFT code, 9 runs (108 to 112 atoms): 306 to 1,528 s each on 16 vCPUs (AMD EPYC, Intel Xeon, Intel Xeon 6975P-C).", "r²SCAN+rVV10 force constants by finite differences in the DFT code, 3 runs (4 atoms): 134 to 180 s each on 8 vCPUs (AMD EPYC 9755, Intel Xeon).", "search for bound states with the learned potential PET-MAD and D3(BJ) (112 atoms): 270 s on 16 vCPUs (Intel Xeon).", "HSE06-D3(BJ) single point, with a search for lower electronic states, 2 runs (108 to 112 atoms): 15 to 22 s each on one H100.", "ωB97M-V single point, with a search for lower electronic states (112 atoms): 36 s on one H100.", "search for low forms with the learned potential PET-MAD and D3(BJ) (108 atoms): 1,321 s on 16 vCPUs (AMD EPYC).", "r²SCAN+rVV10 relaxation of a molecule in the DFT code, with the learned potential OrbMol-v2 choosing the steps, 2 runs (4 atoms): 15 to 43 s each on 16 vCPUs (AMD EPYC, Intel Xeon)."]}